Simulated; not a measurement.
{"formula": "Li2ThCl8", "space_group": "C2/m", "property": "relaxed structure and formation energy", "method": {"name": "r²SCAN+rVV10", "program": "our DFT code", "known_error": "On layered crystals in our tests, it missed measured formation enthalpies by 0.08 eV per atom and volumes by 1.9% on average. Its competing phases and elements may have used any of our builds. Put on one zero, their energies agreed within 0.13 meV per atom in nine of ten, but about one magnetic run in fifty ended in another state."}, "notes": ["The values with spin–orbit coupling rest on a further run, with no atom moved. All the others leave it out. In our tests on ThN and ThTe, the coupling raised the formation energy by 0.01 eV per atom in our DFT code, but by 0.06 and 0.03 in VASP.", "The hull is built from a list of measured and predicted phases of these elements, in the same method. Most of those were relaxed by a learned potential and then loosely by DFT, which in a few left the potential's cell as it was.", "In our tests the cohesive energies of Th to Cm missed by up to 1 eV per atom.", "A label such as Cl1 counts that element's sites, in the structure's order.", "The formation energy is relative to bcc Li, fcc Th and Cl₂ molecules.", "Our list of phases has no other structure of this formula, so none was compared.", "Thorium has no stable isotope, so this crystal is radioactive.", "The gap of a halide in r²SCAN+rVV10 is typically 25 to 35% too narrow, by our tests."], "values": {"formation_energy_eV_per_atom": -1.872, "energy_above_hull_meV_per_atom": 116, "cohesive_energy_eV_per_atom": 3.7, "band_gap_eV": 2.86, "gap_is_direct": false, "least_direct_gap_eV": 2.99, "density_g_per_cm3": 2.74, "volume_Å3_per_atom": 29.17, "magnetic_order": "none", "formation_energy_with_spin_orbit_eV_per_atom": -1.872, "band_gap_with_spin_orbit_eV": 2.86, "least_direct_gap_with_spin_orbit_eV": 2.99, "dimensions_of_bonding": 2, "is_polar": false, "nearest_neighbours_Å": {"Cl–Cl": 2.02, "Li–Cl": 2.32, "Th–Cl": 2.68}, "neighbours": {"Li": "4 Cl (1 at 2.32, 2 at 2.34 and 1 at 2.51 Å) [LiCl₄, with angles of 80, 98, 113 and 126°]", "Th": "6 Cl (4 at 2.68 and 2 at 2.72 Å) [ThCl₆ octahedron, angles 82 to 98°]", "Cl1": "1 Li at 2.32 Å and 1 Th at 2.72 Å", "Cl2": "1 Cl at 2.02 Å and 1 Li at 2.51 Å", "Cl3": "1 Li at 2.34 Å and 1 Th at 2.68 Å"}, "shortest_distances_of_other_pairs_Å": {"Li–Th": 3.55, "Li–Li": 3.91}, "lowest_mixture_of_other_formulas": [{"formula": "ThCl4", "space_group": "I4_1/a", "share_of_atoms": 0.455, "formation_energy_eV_per_atom": -2.589, "structure_is_from": "the Materials Project"}, {"formula": "LiCl", "space_group": "Fm-3m", "share_of_atoms": 0.364, "formation_energy_eV_per_atom": -2.126, "structure_is_from": "the Materials Project"}, {"formula": "Cl2", "space_group": "Cmce", "share_of_atoms": 0.182, "formation_energy_eV_per_atom": -0.207, "structure_is_from": "the Materials Project"}], "energy_above_that_mixture_meV_per_atom": 116}, "structure": {"cell": {"a": 10.534, "b": 10, "c": 6.606, "beta": 112.78}, "sites": [["Li", "4i", 0.1983, 0, 0.6716], ["Th", "2a", 0, 0, 0], ["Cl", "4i", 0.2431, 0, 0.3539], ["Cl", "4i", 0.4562, 0, 0.8346], ["Cl", "8j", 0.1015, 0.1762, 0.7958]], "relaxed_in": "r²SCAN+rVV10", "before_relaxation": {"source": "a calculated one from the Alexandria database", "space_group": "C2/m", "cell": {"a": 11.36, "b": 11.567, "c": 6.768, "beta": 115.01}, "sites": [["Li", "4i", 0.1983, 0, 0.7042], ["Th", "2a", 0, 0, 0], ["Cl", "4i", 0.2234, 0, 0.375], ["Cl", "4i", 0.4472, 0, 0.8359], ["Cl", "8j", 0.1056, 0.1533, 0.8232]]}}, "notes_on_the_results": {"notes": ["DFT reaches this structure both by itself and after a learned potential has taken the relaxation's first steps. No distortion of lower symmetry was looked for, except any that an order of spins or orbitals brings, so the crystal may be unstable against one.", "Through its 4 Cl, Li shares an edge with 1 Th, and a corner with 1 Th. Through its 6 Cl, Th shares edges with 2 Li, and corners with 2 Li.", "The strongest bonds, judged by their lengths, form layers, and the shortest contact between those is Cl–Cl at 3.57 Å.", "No moments survive from a start with parallel spins.", "The band gap is indirect, from the zone-boundary point k = (0, 1, 0) to the zone-boundary point k = (0.5, 0.5, −0.5). The least direct gap lies at a point near k = (0.75, 0.05, 0.27). Here k is in the reciprocal axes of the conventional cell."]}, "run_times": {"relaxation_and_ground_state": ["The learned potential PET-MAD, first guess at the structure, which DFT may not use (11 atoms): 13 s on 4 vCPUs (Intel Xeon).", "Our DFT code, r²SCAN+rVV10 single point, 3 runs (11 atoms): from 7 s (18 k-points) to 17 s (36 k-points, spin-polarised) on 4 vCPUs (Intel Xeon), summing to 40 s.", "Our DFT code, r²SCAN+rVV10 relaxation, 2 runs (11 atoms): 6 s (120 k-points, 2 steps) and 18 s (36 k-points, 11 steps) on 16 vCPUs.", "Our DFT code, r²SCAN+rVV10 relaxation, 2 runs (11 atoms, 18 k-points): 19 s (7 steps) and 21 s (6 steps) on 4 vCPUs (Intel Xeon).", "Our DFT code, r²SCAN+rVV10 single point with band energies, 2 runs (11 atoms, 36 k-points): 4 s (bands at 47 k-points) and 6 s (bands at 80 k-points) on 16 vCPUs (AMD EPYC).", "Our DFT code, r²SCAN+rVV10 single point with band energies (11 atoms, 36 k-points, bands at 15 k-points): 12 s on 4 vCPUs (Intel Xeon).", "Our DFT code, r²SCAN+rVV10+SOC single point with band energies (11 atoms, 18 k-points, bands at 13 k-points): 6 s on 16 vCPUs (Intel Xeon).", "Together these used 18 vCPU-minutes."]}}